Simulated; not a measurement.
{"formula": "Ca2P2O7", "space_group": "C2/m", "property": "relaxed structure and formation energy", "method": {"name": "r²SCAN", "program": "dft", "known_error": "On oxides and halides in our tests, it missed measured formation enthalpies by 0.07 eV per atom and volumes by 1% on average. Its competing phases and elements may have used any of our builds. Put on one zero, their energies agreed within 0.13 meV per atom in nine of ten, but about one magnetic run in fifty ended in another state."}, "notes": ["A learned potential took the relaxation's first steps, and DFT finished it. No distortion of lower symmetry was looked for, except any that an order of spins or orbitals brings, so the crystal may be unstable against one.", "The hull is built from a list of measured and predicted phases of these elements, in the same method. Most of those were relaxed by a learned potential and then loosely by DFT, which in a few left the potential's cell as it was.", "A label such as O1 counts that element's sites, in the structure's order.", "The formation energy is relative to fcc Ca, black P (measured enthalpies usually start from red P or else from white P, which lies higher) and O₂ molecules.", "The gap in r²SCAN is typically 20 to 30% too narrow, by our tests."], "values": {"formation_energy_eV_per_atom": -2.982, "energy_above_hull_meV_per_atom": 21, "cohesive_energy_eV_per_atom": 5.78, "band_gap_eV": 5.99, "gap_is_direct": false, "least_direct_gap_eV": 6.22, "density_g_per_cm3": 2.94, "volume_Å3_per_atom": 13.05, "magnetic_order": "none", "dimensions_of_bonding": 3, "is_polar": false, "nearest_neighbours_Å": {"P–O": 1.52, "Ca–O": 2.32}, "neighbours": {"Ca": "6 O (2 at 2.32, 2 at 2.33 and 2 at 2.40 Å)", "P": "4 O (3 at 1.52 and 1 at 1.60 Å)", "O1": "2 P at 1.60 Å (180° apart)", "O2": "1 P at 1.52 Å and 2 Ca at 2.33 Å", "O3": "1 P at 1.52 Å and 2 Ca at 2.32 and 2.40 Å"}, "shortest_distances_of_other_pairs_Å": {"Ca–Ca": 3.5}, "lowest_mixture_of_other_formulas": [{"formula": "Ca4P6O19", "space_group": "P-1", "share_of_atoms": 0.527, "formation_energy_eV_per_atom": -2.828, "structure_is_from": "the Materials Project"}, {"formula": "Ca3(PO4)2", "space_group": "R3", "share_of_atoms": 0.473, "formation_energy_eV_per_atom": -3.138, "structure_is_from": "the Materials Project"}], "energy_above_that_mixture_meV_per_atom": -8}, "measured": ["Measured on Ca2P2O7 (phase not stated): density 3.09 g/cm³ (288 to 298 K).", "Measured on Ca2P2O7 (phase not stated): formation enthalpy -3338.8 kJ/mol, or -3.1458 eV/atom (single crystal, 298 K).", "Measured on Ca2P2O7 (β, P41): formation enthalpy -798 kcal/mol (298 K).", "Measured on Ca2P2O7 (phase not stated): formation enthalpy -3338.8 kJ/mol (single crystal, 298 K).", "Measured on Ca2P2O7 (phase not stated): optical gap 8.3 eV.", "Measured on Ca2P2O7 (P41): volume 12.27 Å³/atom (diffraction)."], "structure": {"cell": {"a": 6.875, "b": 9.127, "c": 4.659, "beta": 100.85}, "sites": [["Ca", "4g", 0, 0.3083, 0], ["P", "4i", 0.214, 0, 0.413], ["O", "2c", 0, 0, 0.5], ["O", "4i", 0.3599, 0, 0.7012], ["O", "8j", 0.2263, 0.1388, 0.2355]], "relaxed_in": "r²SCAN", "before_relaxation": {"source": "a calculated one from the Open Quantum Materials Database", "space_group": "Cm", "cell": {"a": 6.879, "b": 9.001, "c": 4.666, "beta": 100.57}, "sites": [["Ca", "4b", 0, 0.1938, 0], ["P", "2a", 0.2818, 0, 0.5795], ["P", "2a", 0.7131, 0, 0.415], ["O", "2a", 0.1284, 0, 0.2987], ["O", "2a", 0.4882, 0, 0.4669], ["O", "2a", 0.8465, 0, 0.7143], ["O", "4b", 0.2318, 0.3576, 0.2419], ["O", "4b", 0.2729, 0.1412, 0.7606]]}}, "notes_on_the_results": {"notes": ["The crystal's relaxation began in space group Cm with 11 atoms in the primitive cell, and ended within 0.03 Å of the higher symmetry of space group C2/m.", "Through its 6 O, Ca shares edges with 3 Ca, and corners with 6 P. Through its 4 O, P shares corners with 6 Ca and 1 P (P–O–P 180°).", "The crystal lies 21 meV per atom above another structure of this formula, in space group P4_1. That structure has a formation energy of −3.003 eV per atom and 12.2 Å³ per atom, and is listed with 88 atoms in its primitive cell. On its own mesh of k-points, that structure's gap is 6.3 eV in r²SCAN. The Materials Project or the COD lists a sample in that space group.", "The relaxed crystal is itself among the listed phases, one built by analogy with a form of Ca₂As₂O₇.", "No moments survive from a start with parallel spins.", "The band gap is indirect, from the zone-boundary point k = (0, 0, 0.5) to Γ. The least direct gap lies at Γ. Here k is in the reciprocal axes of the conventional cell."]}, "run_times": {"relaxation_and_ground_state": ["The learned potential PET-MAD, first guess at the structure, which DFT may not use (11 atoms): 27 s on 4 vCPUs (Intel Xeon).", "r²SCAN single point (11 atoms, 75 k-points, spin-polarised): 13 s on 4 vCPUs (AMD EPYC).", "r²SCAN relaxation (11 atoms, 75 k-points, 8 steps): 15 s on 4 vCPUs (AMD EPYC).", "r²SCAN relaxation (11 atoms, 288 k-points, 2 steps): 6 s on 16 vCPUs (AMD EPYC).", "r²SCAN single point with band energies (11 atoms, 75 k-points, bands at 129 k-points): 7 s on 16 vCPUs (AMD EPYC).", "r²SCAN single point with band energies (11 atoms, 75 k-points, bands at 20 k-points): 7 s on 4 vCPUs (AMD EPYC).", "Together these used 7.6 vCPU-minutes."]}}